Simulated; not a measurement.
{"formula": "WPt5", "space_group": "P-62m", "property": "relaxed structure and formation energy", "method": {"name": "r²SCAN", "program": "our DFT code", "known_error": "On alloys and other crystals with few anions or none in our tests, it missed measured formation enthalpies by 0.05 eV per atom and volumes by 1.5% on average. Its competing phases and elements may have used any of our builds. Put on one zero, their energies agreed within 0.13 meV per atom in nine of ten, but about one magnetic run in fifty ended in another state."}, "notes": ["A learned potential took the relaxation's first steps, and DFT finished it. No distortion of lower symmetry was looked for, except any that an order of spins or orbitals brings, so the crystal may be unstable against one.", "The values with spin–orbit coupling rest on a further run, with no atom moved. All the others leave it out. In our tests on six compounds, our DFT code and VASP differed by 0.01 eV per atom on average in the coupling's effect on the formation energy.", "The hull is built from a list of measured and predicted phases of these elements, in the same method. Most of those were relaxed by a learned potential and then loosely by DFT, which in a few left the potential's cell as it was.", "In our tests the cohesive energies of 22 transition metals missed by 0.4 eV per atom on average, and a compound carries its elements' errors in proportion.", "The states at the Fermi level are averaged over about 0.1 eV.", "A label such as Pt1 counts that element's sites, in the structure's order.", "The formation energy is relative to bcc W and fcc Pt."], "values": {"formation_energy_eV_per_atom": -0.177, "energy_above_hull_meV_per_atom": 73, "cohesive_energy_eV_per_atom": 6.24, "band_gap_eV": 0.0, "states_at_fermi_level_per_eV_per_atom": 1.03, "unenhanced_sommerfeld_coefficient_mJ_per_K2_per_mol_of_atoms": 2.43, "density_g_per_cm3": 21.02, "volume_Å3_per_atom": 15.26, "magnetic_order": "none", "formation_energy_with_spin_orbit_eV_per_atom": -0.157, "band_gap_with_spin_orbit_eV": 0.0, "states_at_fermi_level_with_spin_orbit_per_eV_per_atom": 1.01, "dimensions_of_bonding": 3, "is_polar": false, "nearest_neighbours_Å": {"Pt–Pt": 2.73, "W–Pt": 2.77}, "neighbours": {"W": "12 Pt (6 at 2.77 and 6 at 2.78 Å) [anticuboctahedron]", "Pt1": "9 Pt (3 at 2.78 and 6 at 2.80 Å) and 3 W at 2.78 Å [anticuboctahedron]", "Pt2": "10 Pt (2 at 2.73, 4 at 2.80 and 4 at 2.81 Å) and 2 W at 2.77 Å [anticuboctahedron]"}, "lowest_mixture_of_other_formulas": [{"formula": "WPt4", "space_group": "I4/m", "share_of_atoms": 0.625, "formation_energy_eV_per_atom": -0.276, "structure_is_by_analogy": true}, {"formula": "WPt8", "space_group": "I4/mmm", "share_of_atoms": 0.375, "formation_energy_eV_per_atom": -0.208, "structure_is_from": "OQMD"}], "energy_above_that_mixture_meV_per_atom": 73}, "structure": {"cell": {"a": 4.816, "c": 4.56}, "sites": [["W", "1a", 0, 0, 0], ["Pt", "2c", "1/3", "2/3", 0], ["Pt", "3g", 0.3271, 0, 0.5]], "relaxed_in": "r²SCAN", "before_relaxation": {"source": "a calculated one from the Alexandria database", "space_group": "P-62m", "cell": {"a": 4.856, "c": 4.592}, "sites": [["W", "1a", 0, 0, 0], ["Pt", "2c", "1/3", "2/3", 0], ["Pt", "3g", 0.3275, 0, 0.5]]}}, "notes_on_the_results": {"notes": ["Another structure of this formula, one from Alexandria in space group Cmmm, lies 26 meV per atom below the crystal. That structure has a formation energy of −0.204 eV per atom and 15.3 Å³ per atom, and is listed with 6 atoms in its primitive cell. On its own mesh of k-points, that structure's gap is zero in r²SCAN.", "No lower state came from starting with parallel or opposed spins."]}, "run_times": {"relaxation_and_ground_state": ["The learned potential PET-MAD, first guess at the structure, which DFT may not use (6 atoms): 9 s on 4 vCPUs (AMD EPYC).", "Our DFT code, r²SCAN single point, 14 runs: from 8 s (6 atoms, 8×8×8 k-mesh, light settings) to 57 s (6 atoms, 8×8×8 k-mesh, spin-polarised, light settings) on 4 vCPUs (Intel Xeon), summing to 5.5 min.", "Our DFT code, r²SCAN single point, 3 runs (12 atoms, 256 k-points, spin-polarised, light settings): 11 to 32 s each on 16 vCPUs, summing to 69 s.", "Our DFT code, r²SCAN relaxation (6 atoms, 8×8×8 k-mesh, 5 steps): 35 s on 4 vCPUs (Intel Xeon).", "Our DFT code, r²SCAN single point with band energies (6 atoms, 576 k-points, bands at 210 k-points): 48 s on 4 vCPUs (Intel Xeon).", "Our DFT code, r²SCAN single point with density of states (6 atoms, 252 k-points, 2,016-point k-mesh for the density of states): 22 s on 4 vCPUs (Intel Xeon).", "Our DFT code, r²SCAN+SOC single point with density of states (6 atoms, 252 k-points, 2,016-point k-mesh for the density of states): 20 s on 16 vCPUs (Intel Xeon).", "Together these used 53 vCPU-minutes."]}}